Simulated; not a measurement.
{"series": "The Al vacancy on Ni2Al3 (D513)", "what_changes": "the face", "about": "These values are gathered from the members' own records, and the series may have further members that aren't given here. A pair of members is compared in the methods that have both. The methods disagree on it if two put it in opposite orders, each by more than any stated margin, and it's otherwise too close to tell if one is within that margin. Signs are counted likewise. A percentage is null where the mean size is within the margin. Agreement between methods doesn't show that they're right.", "quantities": [{"quantity": "its migration barrier in the easiest direction, in eV", "methods_and_checks": ["Plane-wave DFT, on the structures of each member's meta-GGA, which began from a learned potential's search. PBEsol and RPBE are single points. A migration barrier is the highest saddle of the lowest route found on which the defect advances without end, over the lowest form that has the same atoms, which needn't lie on that route. The faces are bare and relaxed, and are ideal cuts unless a note says otherwise. A plane's energy here is the mean of an ideal cut's two sides, so a single face of another plane can be lower. This method missed its lab check. The main method differed from 11 measured barriers of a metal's own adatom, on faces of Al, Cu, Ir, Rh and W, by 22% on average (9 too high), and gave no value for 1 more. Our limit for passing is 20%. Vacancies, formation energies and compounds' faces are unchecked."], "members": [{"member": "(0001)", "note": "Its cell has 90 sites. In r²SCAN the Al adatom on (0001) forms for under 0.15 eV, so in equilibrium this face wouldn't stay as it was cut.", "r²SCAN": 1.21, "PBEsol": 1.16, "RPBE": 1.11}, {"member": "(01-11)", "note": "Its cell has 85 sites. In r²SCAN the Al vacancy on (01-11) rests at 0 K as Ni vacancy and Ni on Al's site, which is 0.04 eV lower, and its barrier counts from there. From the route's own lowest form its barrier is 0.57 eV in r²SCAN. On the potential it also had a lower form that was too wide, deep or tangled to be followed. In r²SCAN the Ni vacancy on (01-11) forms for under 0.15 eV, so in equilibrium this face wouldn't stay as it was cut.", "r²SCAN": 0.61, "PBEsol": 0.66, "RPBE": 0.47}, {"member": "(10-10)", "note": "Its cell has 104 sites.", "r²SCAN": 1.54, "PBEsol": 1.53, "RPBE": 1.29}, {"member": "(10-11)"}]}, {"quantity": "its activation energy in the easiest direction, with its effective formation from the bulk at the exact composition, in eV", "methods_and_checks": ["Plane-wave DFT, on the structures of each member's meta-GGA, which began from a learned potential's search. PBEsol and RPBE are single points. A migration barrier is the highest saddle of the lowest route found on which the defect advances without end, over the lowest form that has the same atoms, which needn't lie on that route. The faces are bare and relaxed, and are ideal cuts unless a note says otherwise. A plane's energy here is the mean of an ideal cut's two sides, so a single face of another plane can be lower. This method missed its lab check. The main method differed from 11 measured barriers of a metal's own adatom, on faces of Al, Cu, Ir, Rh and W, by 22% on average (9 too high), and gave no value for 1 more. Our limit for passing is 20%. Vacancies, formation energies and compounds' faces are unchecked."], "members": [{"member": "(0001)", "note": "Its cell has 90 sites. In r²SCAN the Al adatom on (0001) forms for under 0.15 eV, so in equilibrium this face wouldn't stay as it was cut.", "r²SCAN": 2.86, "PBEsol": 2.77, "RPBE": 2.4}, {"member": "(01-11)", "note": "Its cell has 85 sites. In r²SCAN the Al vacancy on (01-11) rests at 0 K as Ni vacancy and Ni on Al's site, which is 0.04 eV lower, and its barrier counts from there. From the route's own lowest form its barrier is 0.57 eV in r²SCAN. On the potential it also had a lower form that was too wide, deep or tangled to be followed. In r²SCAN the Ni vacancy on (01-11) forms for under 0.15 eV, so in equilibrium this face wouldn't stay as it was cut.", "r²SCAN": 2.21, "PBEsol": 2.08, "RPBE": 1.83}, {"member": "(10-10)", "note": "Its cell has 104 sites.", "r²SCAN": 2.43, "PBEsol": 2.41, "RPBE": 1.91}, {"member": "(10-11)"}]}]}